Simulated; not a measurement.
{"formula": "Mg3ZnGa2", "space_group": "Cmmm", "property": "plasma frequency and Fermi velocity", "method": {"name": "r²SCAN", "program": "The DFT code and BoltzTraP2 26.3.1", "known_error": "In our tests on 28 metals, its plasma frequencies missed the measured ones by 13% in the median and were mostly too high, most of all in the magnets Fe and FeSn, at 1.7 and 2.6 times the measured."}, "notes": ["BoltzTraP2 interpolated the bands from 16192 irreducible k-points. The sums over the Fermi surface are at 300 K, without spin–orbit coupling. The plasma frequency is Drude's, unscreened. All electrons are taken to have one mean free path λ, which isn't calculated. Correlations that make electrons heavier are left out."], "values": {"plasma_frequency_eV": 8.96, "rms_fermi_velocity_1e5_m_per_s": 13.1, "resistivity_times_mean_free_path_1e-16_ohm_m2": 8.34, "lowest_plasma_frequency_eV": 8.79, "highest_plasma_frequency_eV": 9.1, "resistivity_times_mean_free_path_along_best_axis_1e-16_ohm_m2": 7.94, "resistivity_times_mean_free_path_along_worst_axis_1e-16_ohm_m2": 8.81}, "structure": {"cell": {"a": 4.233, "b": 12.728, "c": 4.021}, "sites": [["Mg", "2a", 0, 0, 0], ["Mg", "4i", 0, 0.3338, 0], ["Zn", "2c", 0.5, 0, 0.5], ["Ga", "4j", 0, 0.1652, 0.5]], "relaxed_in": "r²SCAN", "starting_structure": "a calculated one from the Alexandria database"}, "ground_state": {"method": "r²SCAN", "program": "dft", "energy_above_hull_meV_per_atom": 63, "magnetic_order": "none"}, "notes_on_the_results": {"notes": ["The plasma frequency is 9.10 eV along c, 9.00 along a and 8.79 along b, with a root mean square of 8.96. On their own k-mesh, these sums have 0.32 states per eV and atom at the Fermi level.", "The resistivity times λ is 7.94 × 10⁻¹⁶ Ω m² along c, 8.32 along a and 8.81 along b, with a harmonic mean of 8.34."]}, "run_times": {"this_property": ["r²SCAN single point with band energies (6 atoms, 378 k-points, bands at 122 k-points): 10 s on 4 vCPUs (AMD EPYC).", "r²SCAN single point with band energies, 18 runs (6 atoms, 378 k-points): from 5 s (bands at 318 k-points) to 17 s (bands at 2,313 k-points) on 16 vCPUs (AMD EPYC), summing to 3.5 min.", "BoltzTraP2, band interpolation and Boltzmann transport, 4 runs (6 atoms, 6 bands): from 12 s (122 irreducible k-points) to 40 s (2,203 irreducible k-points) on 4 vCPUs (Intel Xeon), summing to 88 s.", "BoltzTraP2, band interpolation and Boltzmann transport, 2 runs (6 atoms, 6 bands): 2.4 min (5,888 irreducible k-points) and 20 min (16,192 irreducible k-points) on 32 vCPUs (AMD EPYC).", "Together these used 13 vCPU-hours."]}}